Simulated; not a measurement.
{"material": "amorphous SiO₂/largely crystalline HfO₂ with an oxide layer of 50% V and 50% Zr", "family": "dipole layers between amorphous silica and largely crystalline hafnia", "design": {"dopant": "V", "codopant": "Zr", "share": 50}, "added_cations_1e14_per_cm2": {"V": 3.63, "Zr": 3.63}, "method": "Learned potentials made this structure. NEP89 quenched the two films, and PET-MAD relaxed them, and then, with every mass set to 25 u, melted the middle of the stack at 5000 K, held it at 3200 K for 4.5 ps, cooled it to 1400 K in 9 ps and then to 100 K, and relaxed it. r²SCAN at 500 eV (PAW, Γ point, dipole correction) then relaxed it for up to 12 steps, towards 0.12 eV/Å. Atoms tagged 0 stayed where the potentials put them, and those tagged 2 moved as one body. The undoped stacks' and crystalline oxides' values were calculated beforehand in the DFT code, with the same PAW files. A threshold shift is the vacuum step of a blank, which is the same stack with a layer of HfO₂, less this stack's.", "check_against_measurements": "This method missed its check: for six elements, differences between mean shifts were 0.32 V off, where 0.25 was allowed and predicting no change gives 0.44. That supports a large change's direction, and not its size. The other quantities are unchecked. No measured shift was compared for V. No measured shift was compared for Zr.", "limits": "There is no silicon channel, gate metal or fixed charge, and the layer was put at the interface by hand. The potentials have no explicit long-range electrostatics. PET-MAD's energies favour large dipoles more than r²SCAN's do, so it probably exaggerates differences between layers. The slab's free faces can set its gap. The melt's height is fixed by an assumed volume for each oxide, which the added thickness mostly repeats.", "note": "This is one small glass. Its step scatters from glass to glass by 0.6 to 1.2 V, depending on the layer, so only the mean of many is a prediction. A state's shares are as the DFT code divides it among the atoms, and another division would give other shares.", "zero_of_the_shifts": "The blank only adds HfO₂ to HfO₂, which should shift nothing, yet its vacuum step lies 0.26 ± 0.05 V from that of the stack with no layer, for an unknown cause. So the zero of these shifts is unsure by about that much, and those from the blank were mostly more negative than the measured ones. This layer's mean shift is negative from the blank and positive from the stack with no layer, so the calculation doesn't show which way it moves a threshold.", "threshold_shift_of_all_cells_V": {"mean": -0.211, "standard_error": 0.069, "cells": 127, "mean_from_the_stack_with_no_layer": 0.052}, "r2SCAN": {"vacuum_step_hafnia_less_silica_eV": -2.231, "slab_gap_eV": 2.315, "highest_filled_state_shares": {"O": 0.96, "Si": 0.03, "Hf": 0.0, "Zr": 0.0, "V": 0.01}, "lowest_empty_state_shares": {"O": 0.25, "Si": 0.0, "Hf": 0.04, "Zr": 0.0, "V": 0.71}, "threshold_shift_V": 0.892, "largest_force_left_eV_per_angstrom": 0.099, "dopants": {"V": {"effective_coordination_number": 3.99, "oxygen_bond_angstrom": 1.725, "share_of_its_oxygens_on_Si": 0.18, "share_of_its_oxygens_on_Hf": 0.59}, "Zr": {"effective_coordination_number": 5.12, "oxygen_bond_angstrom": 2.055, "share_of_its_oxygens_on_Si": 0.17, "share_of_its_oxygens_on_Hf": 0.61}}, "Si_O_Si_bridges": 43, "oxygens_on_one_Si": 10, "O_O_bonds": 0}, "structure_from_the_learned_potentials": {"cell_angstrom": [10.5, 10.5, 30.0], "elements": "O Si O O O O Si O O O Si O O O Si O O Si O Si O Si O O O Si O Si Si O Si Si O O O O Si O O O O O Si O O O O O Si Si Si Si O O O O O O O O Si O O Si Si Si O O Si O Si O Hf O O O Hf Hf Hf O O O Hf Hf O O O Hf Hf O O Hf O O O O Hf O O Hf Hf Hf O O O O O O Hf O Hf O O O O O Hf O Hf Hf O Hf O Hf O O O O O O Hf O Hf O O O O O Hf Hf O O O O Zr O O Zr O V O O O O V O O O O Zr O O O O O V Zr V O O", "tags": "10101111011001011011101010001011110111000010000100101010010000010110110022222221112212211212111112211222112221112121212121212121221122121211121111111111111111111111111111", "positions_angstrom": [[4.137, 1.53, 13.35], [9.276, 6.598, 8.935], [1.252, 10.395, 10.364], [2.996, 5.014, 5.218], [9.154, 3.656, 10.435], [6.588, 7.45, 11.739], [0.285, 3.664, 17.846], [10.472, 8.776, 11.908], [1.563, 6.036, 6.949], [8.455, 6.301, 10.299], [10.463, 10.257, 11.323], [9.256, 2.443, 7.502], [2.486, 1.594, 8.942], [5.141, 9.553, 12.67], [8.118, 1.306, 7.391], [6.781, 9.947, 10.697], [0.021, 5.167, 13.72], [5.619, 5.34, 8.489], [3.711, 0.698, 11.099], [2.732, 0.338, 9.908], [5.264, 2.359, 17.921], [3.418, 9.474, 7.472], [2.53, 4.533, 13.264], [8.483, 7.932, 8.416], [2.615, 9.832, 13.057], [4.455, 5.193, 5.921], [5.246, 6.572, 5.558], [1.819, 4.564, 6.285], [3.923, 0.131, 12.587], [4.248, 5.209, 7.578], [10.427, 2.193, 12.933], [0.284, 3.744, 10.417], [1.834, 10.172, 18.135], [0.854, 5.122, 11.118], [0.328, 7.123, 8.881], [10.038, 9.769, 17.234], [6.542, 9.061, 12.049], [0.746, 2.668, 11.578], [0.644, 3.569, 8.789], [4.739, 2.2, 7.635], [10.146, 8.079, 6.507], [4.772, 8.794, 6.896], [7.014, 6.051, 11.028], [6.522, 4.073, 7.97], [7.016, 1.912, 6.357], [3.622, 9.763, 9.074], [6.17, 6.789, 8.017], [7.151, 2.092, 11.194], [5.922, 2.996, 6.879], [5.887, 7.631, 6.643], [7.606, 0.785, 10.321], [8.675, 8.676, 6.991], [0.066, 0.585, 12.79], [8.685, 10.321, 7.04], [9.188, 0.408, 10.547], [0.257, 4.085, 6.182], [2.465, 3.141, 6.806], [7.282, 4.738, 11.981], [2.119, 8.528, 7.325], [7.323, 1.287, 8.806], [10.026, 3.853, 7.635], [3.101, 0.407, 6.739], [5.366, 3.873, 5.619], [10.202, 4.18, 14.971], [0.922, 7.451, 7.388], [8.063, 3.363, 11.621], [0.36, 2.718, 14.436], [9.201, 5.213, 8.036], [1.288, 5.386, 12.679], [5.77, 5.493, 10.088], [3.167, 1.871, 7.487], [7.318, 8.254, 6.153], [9.71, 2.322, 23.253], [8.355, 9.326, 24.713], [3.105, 5.822, 24.723], [8.355, 5.822, 24.715], [9.723, 5.821, 23.246], [7.054, 4.07, 24.352], [9.723, 9.324, 23.244], [7.061, 5.817, 20.877], [7.618, 9.261, 15.913], [2.55, 6.712, 15.804], [1.808, 7.572, 24.353], [7.06, 7.573, 24.344], [6.589, 4.97, 17.485], [8.297, 0.586, 22.763], [5.905, 2.324, 24.781], [1.017, 0.516, 16.503], [2.865, 7.548, 20.656], [3.047, 4.065, 22.772], [1.444, 4.362, 18.784], [1.8, 0.574, 24.36], [4.13, 4.106, 19.292], [4.682, 6.108, 14.138], [1.685, 5.844, 20.847], [6.62, 7.431, 19.075], [0.069, 9.348, 19.182], [0.653, 2.322, 24.782], [5.576, 4.07, 22.968], [4.418, 2.46, 14.987], [8.332, 4.114, 20.618], [4.471, 5.823, 23.25], [0.327, 4.07, 22.97], [5.915, 5.828, 24.773], [9.519, 4.335, 18.792], [6.504, 10.303, 18.113], [3.059, 7.575, 22.769], [5.575, 0.576, 22.968], [4.459, 2.324, 23.259], [9.118, 2.34, 21.116], [8.095, 0.496, 20.743], [4.293, 5.925, 21.142], [5.916, 9.321, 24.774], [9.088, 0.377, 19.065], [5.586, 7.574, 22.956], [4.193, 9.176, 21.073], [7.054, 0.575, 24.352], [4.138, 2.377, 21.13], [4.47, 9.324, 23.252], [5.566, 5.67, 19.453], [3.096, 2.325, 24.741], [8.024, 7.604, 20.628], [8.298, 4.064, 22.764], [8.199, 0.377, 17.166], [0.664, 5.826, 24.777], [1.428, 7.544, 18.748], [3.104, 9.326, 24.724], [9.452, 7.59, 19.166], [0.327, 0.577, 22.969], [3.046, 0.586, 22.774], [0.265, 5.986, 19.445], [3.595, 4.202, 15.643], [1.802, 4.07, 24.359], [8.347, 2.324, 24.732], [9.547, 5.778, 21.076], [0.338, 7.573, 22.96], [6.538, 3.792, 19.773], [8.31, 7.575, 22.759], [2.772, 0.556, 20.672], [2.668, 3.938, 20.607], [6.446, 1.482, 20.332], [0.663, 9.32, 24.776], [9.464, 9.324, 21.097], [8.646, 4.38, 15.365], [1.16, 8.622, 13.554], [1.831, 6.882, 12.974], [4.192, 0.556, 19.279], [2.579, 8.175, 17.08], [2.97, 1.415, 16.159], [7.256, 3.873, 16.368], [1.636, 9.357, 20.627], [0.411, 4.472, 16.422], [1.74, 9.309, 15.587], [9.84, 8.42, 14.576], [3.296, 5.54, 14.642], [8.925, 2.802, 12.874], [6.148, 3.552, 15.157], [9.283, 0.566, 15.253], [6.899, 9.298, 20.764], [4.521, 0.512, 17.17], [1.689, 2.189, 20.495], [7.711, 9.494, 13.102], [7.827, 2.397, 17.081], [4.053, 7.32, 19.049], [0.279, 2.11, 17.546], [8.619, 9.568, 14.624], [5.418, 9.039, 19.297], [5.277, 2.495, 19.578], [4.361, 9.015, 17.252], [5.615, 1.024, 15.673]]}, "structure_after_r2SCAN": {"cell_angstrom": [10.5, 10.5, 30.0], "elements": "O Si O O O O Si O O O Si O O O Si O O Si O Si O Si O O O Si O Si Si O Si Si O O O O Si O O O O O Si O O O O O Si Si Si Si O O O O O O O O Si O O Si Si Si O O Si O Si O Hf O O O Hf Hf Hf O O O Hf Hf O O O Hf Hf O O Hf O O O O Hf O O Hf Hf Hf O O O O O O Hf O Hf O O O O O Hf O Hf Hf O Hf O Hf O O O O O O Hf O Hf O O O O O Hf Hf O O O O Zr O O Zr O V O O O O V O O O O Zr O O O O O V Zr V O O", "tags": "10101111011001011011101010001011110111000010000100101010010000010110110022222221112212211212111112211222112221112121212121212121221122121211121111111111111111111111111111", "positions_angstrom": [[4.367, 1.267, 13.402], [9.276, 6.598, 8.935], [1.229, 10.294, 10.248], [2.996, 5.014, 5.218], [9.172, 3.529, 10.412], [6.605, 7.322, 11.75], [0.574, 2.862, 17.84], [10.539, 8.567, 11.708], [1.563, 6.036, 6.949], [8.472, 6.248, 10.293], [10.439, 10.07, 11.18], [9.256, 2.443, 7.502], [2.486, 1.594, 8.942], [5.06, 9.319, 12.544], [8.118, 1.306, 7.391], [6.748, 9.849, 10.66], [0.331, 4.897, 13.949], [5.619, 5.34, 8.489], [3.599, 0.658, 11.154], [2.703, 0.319, 9.888], [5.548, 1.511, 17.868], [3.418, 9.474, 7.472], [2.745, 4.275, 13.172], [8.483, 7.932, 8.416], [2.572, 9.778, 13.131], [4.455, 5.193, 5.921], [5.246, 6.572, 5.558], [1.819, 4.564, 6.285], [3.912, -0.029, 12.568], [4.248, 5.209, 7.578], [10.471, 1.959, 12.827], [0.301, 3.601, 10.412], [2.106, 9.314, 18.141], [0.87, 4.895, 11.235], [0.328, 7.123, 8.881], [10.326, 8.964, 17.219], [6.527, 8.931, 11.994], [0.769, 2.418, 11.461], [0.644, 3.569, 8.789], [4.739, 2.2, 7.635], [10.146, 8.079, 6.507], [4.772, 8.794, 6.896], [7.044, 5.94, 11.023], [6.522, 4.073, 7.97], [7.016, 1.912, 6.357], [3.622, 9.763, 9.074], [6.17, 6.789, 8.017], [7.222, 1.934, 11.25], [5.922, 2.996, 6.879], [5.887, 7.631, 6.643], [7.602, 0.672, 10.282], [8.675, 8.676, 6.991], [-0.044, 0.355, 12.658], [8.685, 10.321, 7.04], [9.165, 0.2, 10.397], [0.257, 4.085, 6.182], [2.465, 3.141, 6.806], [7.332, 4.615, 11.951], [2.119, 8.528, 7.325], [7.323, 1.287, 8.806], [10.026, 3.853, 7.635], [3.101, 0.407, 6.739], [5.366, 3.873, 5.619], [10.482, 3.742, 15.039], [0.922, 7.451, 7.388], [8.114, 3.238, 11.62], [0.526, 2.353, 14.315], [9.201, 5.213, 8.036], [1.449, 5.144, 12.746], [5.78, 5.44, 10.088], [3.167, 1.871, 7.487], [7.318, 8.254, 6.153], [9.992, 1.442, 23.26], [8.637, 8.446, 24.721], [3.386, 4.942, 24.73], [8.636, 4.942, 24.722], [10.004, 4.941, 23.253], [7.335, 3.189, 24.359], [10.004, 8.443, 23.252], [7.359, 4.949, 20.883], [7.856, 8.638, 15.822], [2.884, 5.949, 15.741], [2.09, 6.692, 24.36], [7.341, 6.692, 24.352], [6.884, 4.193, 17.622], [8.578, -0.294, 22.77], [6.187, 1.444, 24.788], [1.394, -0.282, 16.534], [3.161, 6.693, 20.662], [3.328, 3.184, 22.779], [1.736, 3.475, 18.828], [2.082, -0.306, 24.367], [4.43, 3.224, 19.266], [5.107, 5.282, 14.246], [1.973, 5.003, 20.843], [6.937, 6.583, 19.102], [0.349, 8.493, 19.168], [0.934, 1.442, 24.79], [5.857, 3.19, 22.975], [4.744, 1.739, 15.185], [8.624, 3.246, 20.621], [4.752, 4.942, 23.258], [0.608, 3.19, 22.977], [6.196, 4.947, 24.78], [9.806, 3.489, 18.8], [6.842, 9.43, 18.086], [3.34, 6.694, 22.776], [5.856, -0.304, 22.976], [4.74, 1.444, 23.267], [9.396, 1.471, 21.129], [8.397, -0.37, 20.754], [4.547, 4.994, 21.158], [6.197, 8.441, 24.782], [9.416, -0.446, 19.09], [5.867, 6.694, 22.964], [4.489, 8.326, 21.089], [7.335, -0.305, 24.359], [4.463, 1.498, 21.119], [4.751, 8.444, 23.26], [5.87, 4.806, 19.463], [3.378, 1.445, 24.748], [8.328, 6.735, 20.632], [8.579, 3.183, 22.771], [8.558, -0.382, 17.178], [0.945, 4.946, 24.784], [1.736, 6.681, 18.712], [3.386, 8.445, 24.732], [9.754, 6.735, 19.17], [0.608, -0.304, 22.976], [3.327, -0.294, 22.781], [0.567, 5.138, 19.442], [3.755, 3.404, 15.652], [2.083, 3.189, 24.366], [8.628, 1.444, 24.739], [9.842, 4.912, 21.075], [0.619, 6.693, 22.967], [6.808, 2.894, 19.845], [8.592, 6.694, 22.766], [3.092, -0.31, 20.656], [2.988, 3.095, 20.607], [6.743, 0.558, 20.248], [0.944, 8.44, 24.783], [9.76, 8.459, 21.1], [8.931, 3.847, 15.514], [1.214, 8.356, 13.353], [1.951, 6.669, 12.838], [4.502, -0.308, 19.238], [2.801, 7.396, 17.018], [3.333, 0.526, 16.232], [7.601, 3.158, 16.468], [1.936, 8.494, 20.607], [0.718, 3.808, 16.508], [1.933, 8.525, 15.522], [9.903, 7.941, 14.268], [3.657, 4.793, 14.654], [9.034, 2.718, 12.858], [6.473, 2.828, 15.291], [9.544, -0.054, 15.277], [7.198, 8.431, 20.787], [4.998, -0.415, 17.115], [2.019, 1.324, 20.516], [7.685, 9.356, 13.07], [8.169, 1.662, 17.133], [4.396, 6.47, 19.113], [0.552, 1.326, 17.466], [8.727, 9.114, 14.496], [5.734, 8.18, 19.327], [5.562, 1.602, 19.547], [4.614, 8.126, 17.237], [5.977, 0.192, 15.598]]}, "run_times": ["melt and quench of 2 cells with the learned potential PET-MAD, 64 runs (170 atoms): 2,926 to 6,431 s each on 4 vCPUs (AMD EPYC, Intel Xeon).", "r²SCAN relaxation, 128 runs (170 atoms): 110 to 1,240 s each on 16 vCPUs (AMD EPYC, Intel Xeon).", "HSE06 single point, 3 runs (170 atoms): 637 to 2,384 s each on 16 vCPUs (AMD EPYC, Intel Xeon)."]}